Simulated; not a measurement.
{"formula": "CuGa3As2Te2", "space_group": "P-4m2", "property": "effective masses", "method": {"name": "r²SCAN+rVV10 without spin–orbit coupling or phonons, as the bare bands' conductivity masses, averaged over each edge's carriers at 300 K", "program": "The DFT code and BoltzTraP2 26.3.1"}, "notes": ["A carrier's mass is the harmonic mean over directions.", "The distance to the next band is the least at one k-point, among the states within 0.1 eV of the edge.", "Spin–orbit coupling on its heavy atoms can change the masses markedly.", "Spin–orbit coupling splits a degenerate valence top, and can make the holes' density-of-states mass lighter.", "The remaining notes are on the crystal's structure and ground state.", "The ground state's two gaps alone don't show whether spin–orbit coupling has inverted the bands.", "r²SCAN+rVV10 puts Cu's and Ag's filled d levels too high, so such a compound's gap is typically 0.6 to 1.1 eV too narrow, and can close.", "With spin–orbit coupling a gap in r²SCAN+rVV10 is usually too narrow, unless the bands are inverted, so it needn't be nearer the real one than the gap without."], "caution": "Some of these results are doubtful; see the notes after them.", "values": {"electron_mass_mₑ": 0.097, "electron_masses_by_direction_mₑ": {"in the ab plane": 0.093, "along c": 0.11}, "electron_density_of_states_mass_mₑ": 0.094, "effective_density_of_conduction_states_at_300_K_per_cm3": 7.2e+17, "conduction_bottom_at": "Γ", "distance_to_the_next_conduction_band_eV": 0.54, "hole_mass_mₑ": 0.38, "hole_masses_by_direction_mₑ": {"in the ab plane": 0.31, "along c": 0.63}, "hole_density_of_states_mass_mₑ": 1.1, "effective_density_of_valence_states_at_300_K_per_cm3": 2.8e+19, "valence_top_at": "Γ", "distance_to_the_next_valence_band_eV": 0.0}, "structure": {"cell": {"a": 4.098, "c": 11.735}, "sites": [["Cu", "1a", 0, 0, 0], ["Ga", "1d", 0, 0, 0.5], ["Ga", "2f", 0.5, 0.5, 0.2653], ["As", "2g", 0, 0.5, 0.3822], ["Te", "2g", 0, 0.5, 0.8741]], "relaxed_in": "r²SCAN+rVV10", "starting_structure": "a calculated one, made by putting other elements into a structure from the Materials Project or the Crystallography Open Database and relaxing it with the learned potential PET-OMat"}, "ground_state": {"method": "r²SCAN+rVV10", "program": "dft", "energy_above_hull_meV_per_atom": 16, "magnetic_order": "none"}, "notes_on_the_results": {"notes": ["Two bands meet at the valence top.", "The gap of these bands, 0.40 eV, is well under HSE06's with spin–orbit coupling, 0.76, so a light band's mass is probably too light."], "on_the_method": {"known_error": "These bands' gap is far from HSE06's, which our tests don't cover, and a light band's mass can then be off by a factor of two or more."}}, "run_times": {"this_property": ["r²SCAN+rVV10 single point with band energies, 2 runs (8 atoms, 128 k-points): 13 s (bands at 1 k-point) and 21 s (bands at 40 k-points) on 4 vCPUs (AMD EPYC).", "r²SCAN+rVV10 single point with band energies, 5 runs (8 atoms, 128 k-points): from 18 s (bands at 110 k-points) to 37 s (bands at 320 k-points) on 16 vCPUs, summing to 1.9 min.", "BoltzTraP2, band interpolation and Boltzmann transport (8 atoms, 4 bands, 620 irreducible k-points): 13 s on 4 vCPUs (AMD EPYC).", "Together these used 33 vCPU-minutes."]}}